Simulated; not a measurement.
{"formula": "Ti6Nb5Pt", "space_group": "Immm", "property": "electric field gradients and quadrupole couplings", "method": {"name": "r²SCAN", "program": "our DFT code", "known_error": "In our tests on 74 crystals, 83 quadrupole couplings of various elements lay typically 10% from the measured ones, and within 25% four times in five, though small ones can be far off."}, "notes": ["The gradients are for atoms at rest. Vzz is the tensor's principal value of largest size. A coupling is the size of eQVzz/h, for the isotope's tabulated quadrupole moment Q (Stone, IAEA, INDC(NDS)-0833, 2021). A site's number counts its element's sites in the structure's order. The gradients are calculated with harder PAW data than usual, which can change the gradients at elements other than Pt by about a tenth.", "Spin–orbit coupling is left out, which can move the gradients at and beside Pt. In our tests it moved some heavy elements' by next to nothing, and Bi's in Bi₂Se₃ by over half.", "The gradient at Pt is what is left of large parts that cancel. In our repeats of gradients over 0.3 × 10²¹ V/m² that passed our other checks, our DFT code's and VASP's sizes differed by over a quarter at 3 of 36 sites of Pd and 12 of 55 of Pt."], "caution": "Some of these results are doubtful; see the notes after them.", "values": {"sites": {"Ti1": {"Vzz_1e21_V_per_m2": -1.38, "asymmetry": 0.45, "isotope": "49Ti", "quadrupole_coupling_size_MHz": 8.26, "highest_NQR_line_MHz": 1.73}, "Ti2": {"Vzz_1e21_V_per_m2": 0.27, "asymmetry": 0.75, "isotope": "49Ti", "quadrupole_coupling_size_MHz": 1.58, "highest_NQR_line_MHz": 0.319}, "Nb1": {"Vzz_1e21_V_per_m2": -7.26, "asymmetry": 0.14, "isotope": "93Nb", "quadrupole_coupling_size_MHz": 56.1, "highest_NQR_line_MHz": 9.34}, "Nb2": {"Vzz_1e21_V_per_m2": 2.32, "asymmetry": 0.83, "isotope": "93Nb", "quadrupole_coupling_size_MHz": 18.0, "highest_NQR_line_MHz": 2.82}, "Nb3": {"Vzz_1e21_V_per_m2": -2.65, "asymmetry": 0.04, "isotope": "93Nb", "quadrupole_coupling_size_MHz": 20.5, "highest_NQR_line_MHz": 3.42}}}, "structure": {"cell": {"a": 4.565, "b": 6.595, "c": 13.499}, "sites": [["Ti", "4g", 0, 0.2662, 0], ["Ti", "8l", 0, 0.2421, 0.3362], ["Nb", "2b", 0, 0.5, 0.5], ["Nb", "4i", 0, 0, 0.1586], ["Nb", "4j", 0.5, 0, 0.3252], ["Pt", "2c", 0.5, 0.5, 0]], "relaxed_in": "r²SCAN", "starting_structure": "a calculated one from the Alexandria database"}, "ground_state": {"method": "r²SCAN", "program": "our DFT code", "energy_above_hull_meV_per_atom": 90, "magnetic_order": "none"}, "notes_on_the_results": {"notes": ["At Pt, a coarser mesh of k-points changes the gradient by 23%.", "By Löwdin's projections, Pt's d orbitals hold 8.84 electrons, and dxy + dx²−y² − (dxz + dyz)/2 − dz² is +0.01, with z along the axis of Vzz. These counts move charge from anions to cations, so they compare only between sites with like neighbours, and to about 0.03 electron. A positive imbalance makes Vzz more positive, but uneven p orbitals, which aren't counted, often outweigh it.", "At Ti1, Ti2, Nb1, Nb2 and Nb3, a coarser mesh of k-points may change the gradient by up to a quarter, or by 0.04 × 10²¹ V/m² where it is small.", "Where the asymmetry is near 1, Vzz's sign and axis say little."]}, "run_times": {"this_property": ["Our DFT code, r²SCAN single point with electric field gradients (12 atoms, 960 k-points, 800 eV cutoff): 24 s on 16 vCPUs (AMD EPYC).", "Our DFT code, r²SCAN single point with electric field gradients (12 atoms, 432 k-points, 800 eV cutoff): 2.2 min on 4 vCPUs (Intel Xeon).", "Our DFT code, r²SCAN single point (12 atoms, 432 k-points): 56 s on 4 vCPUs (Intel Xeon).", "Together these used 19 vCPU-minutes."]}}